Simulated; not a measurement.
{"formula": "La2MnZnC", "space_group": "P4/mmm", "property": "orbital make-up of the electronic states", "method": {"name": "r²SCAN, with Löwdin's projections of the states", "program": "our DFT code", "known_error": "In our tests on 61 crystals, our DFT code and VASP agreed within 0.05 eV on a centre and 1 point on a share nine times in ten, but another choice of orbitals often changes a share by 10 to 60% of itself, and typically moves a centre by 0.1 eV, or by 0.3 for an early metal's d and 0.7 for a metal's p."}, "notes": ["Our DFT code projects the states on free atoms' orbitals, made orthogonal by Löwdin's method, and our own script averages over energy, so counts and shares are approximate.", "A shell's centre is the mean energy of the middle 80% of its filled states, over all its element's atoms, and its marks are the means around their 10% and 90% points. Its count includes its share of the bonds, so a formally empty shell has one too.", "In our tests against measurement (in arXiv:1505.05245 and arXiv:2007.11150), r²SCAN put the d states of Zn and Cd 1.6 to 3.2 eV too high.", "Energies are from the Fermi level, and states are counted down to −12 eV, or −17 for La 5d, Zn 3d and C 2p. A shell may have gaps between its marks, so its centre is a mean and needn't be a level. Weight in a distant band can pull a mark far out, and the centre too.", "Densities of states are of both spins, and are converged to about 5%, except beside narrow peaks and in dips. Those at the Fermi level are averaged over about 0.1 eV, so beside a steep edge they take in its tail.", "The rest of the states lies in shells that aren't named, such as most elements' outer s, or in no orbital, as between the atoms. Most metals' empty p shells aren't projected on, so their neighbours' counts and shares take in part of that weight.", "The d shell of La is wide enough to take in part of the neighbours' states, so its weight in the filled states and at the Fermi level can be too high.", "The f shell of La is empty in the free atom, so its count is mixed in from other states, and its weight in the filled states and at the Fermi level depends much on the projection.", "The remaining notes are on the crystal's structure and ground state.", "r²SCAN can give a metal moments that are too large, or that the real one lacks, and can choose the wrong order."], "values": {"filled_shells": {"La 5d": {"electrons_per_atom": 2.4, "centre_eV": -1.8, "lower_mark_eV": null, "upper_mark_eV": -0.3}, "La 4f": {"electrons_per_atom": 0.2, "centre_eV": -1.43, "lower_mark_eV": -4.8, "upper_mark_eV": -0.2}, "Mn 3d": {"electrons_per_atom": 5.5, "centre_eV": -2.68, "lower_mark_eV": -4.0, "upper_mark_eV": -0.9}, "Zn 3d": {"electrons_per_atom": 10.0, "centre_eV": -7.14, "lower_mark_eV": -7.2, "upper_mark_eV": -7.1}, "C 2p": {"electrons_per_atom": 3.4, "centre_eV": -2.39, "lower_mark_eV": -4.4, "upper_mark_eV": -0.8}}, "states_at_the_fermi_level_per_eV_per_atom": 0.73, "mean_states_per_eV_per_atom_in_ranges_from_the_fermi_level": {"−1.5 to 0 eV": 0.86, "−0.3 to 0 eV": 0.71, "0 to 0.3 eV": 0.6, "0 to 1.5 eV": 0.67}, "shares_at_the_fermi_level_percent": {"La 5d": 55, "Mn 3d": 14, "La 4f": 6, "C 2p": 5, "the rest": 20}, "states_at_the_fermi_level_per_eV_per_atom_of_its_element": {"La 5d": 1.0, "La 4f": 0.11, "Mn 3d": 0.52, "Zn 3d": 0.016, "C 2p": 0.19}}, "structure": {"cell": {"a": 5.34, "c": 3.918}, "sites": [["La", "2e", 0, 0.5, 0.5], ["Mn", "1a", 0, 0, 0], ["Zn", "1c", 0.5, 0.5, 0], ["C", "1b", 0, 0, 0.5]], "relaxed_in": "r²SCAN", "starting_structure": "a calculated one from the Alexandria database"}, "ground_state": {"method": "r²SCAN", "program": "our DFT code", "energy_above_hull_meV_per_atom": 23, "magnetic_order": "antiferromagnetic"}, "notes_on_the_results": {"notes": ["Part of La 5d lies far down, among the s bands, which pull its lower mark down to −6.0 eV, so that isn't given as a value.", "Within 1.5 eV of the Fermi level the density of states, per eV and atom and averaged over about 0.1 eV, is highest (1.36) at −1.30 eV. It stays above half of that from −1.53 to −0.53 eV, which reaches beyond those 1.5 eV. Within 1.5 eV of the Fermi level it is lowest (0.27) at +0.35 eV."]}, "run_times": {"this_property": ["Our DFT code, r²SCAN single point with density of states (10 atoms, 245 k-points, 1,296-point k-mesh for the density of states, spin-polarised): 31 s on 16 vCPUs (Intel Xeon)."]}}